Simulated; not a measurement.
{"formula": "Ra2LaMoO6", "space_group": "C2/m", "property": "orbital make-up of the electronic states", "method": {"name": "r²SCAN+U (U = 2.7 eV on Mo), with Löwdin's projections of the states", "program": "our DFT code", "known_error": "In our tests on eleven compounds of Cr to Ni, VASP's U, which acts on other orbitals than our DFT code's, gave the d states 1 to 9 points more of the valence edge, in one made the lowest empty state another band's, and moved the d states' centre up by up to 0.4 eV and the anion's p down by up to 0.6 in the five where those were compared, while another choice of orbitals often changes a share by 10 to 60% of itself."}, "notes": ["Our DFT code projects the states on free atoms' orbitals, made orthogonal by Löwdin's method, and our own script averages over energy, so counts and shares are approximate.", "A shell's centre is the mean energy of the middle 80% of its filled states, over all its element's atoms, and its marks are the means around their 10% and 90% points. Its count includes its share of the bonds, so a formally empty shell has one too.", "What a shell has below the lowest energy that is counted, as in the 2s bands of N, O and F, is left out, so its count can be short.", "Energies are from the valence-band top, and states are counted down to −12 eV. A shell may have gaps between its marks, so its centre is a mean and needn't be a level. Weight in a distant band can pull a mark far out, and the centre too.", "The U lowers the filled states of the shell that it acts on and raises the empty ones, so these figures depend on its size.", "The shares of the highest filled and the lowest empty state are means over any states that are degenerate with them. Those within 0.3 eV can differ, since a flatter band nearby can outweigh that state.", "The rest of the states lies in shells that aren't named, such as most elements' outer s, or in no orbital, as between the atoms. Most metals' empty p shells aren't projected on, so their neighbours' counts and shares take in part of that weight.", "The empty d shell of Ra is projected on for the shares, and not for the counts.", "The d shells of Ra and La are wide enough to take in part of the neighbours' states, so their weight in the filled states can be too high.", "The f shell of La is empty in the free atom, so its count is mixed in from other states, and its weight in the filled states depends much on the projection.", "The values leave out spin–orbit coupling.", "The remaining notes are on the crystal's structure and ground state.", "Nearly all the compounds of Ra from which the hull is built are copies of like elements' compounds, so a missing competing phase is likelier than usual.", "The gap in r²SCAN+U may be too narrow, but a U on Mo or W can also open a gap in a crystal that is really a metal.", "r²SCAN+U can choose the wrong magnetic order, or give one to a crystal that really has none.", "A U can give moments to a compound with one d electron that really has none, as it does the metal SrVO₃, and VO₂, whose ions really pair."], "caution": "The crystal's structure or ground state is in some doubt; see the notes after the results.", "structure": {"cell": {"a": 8.609, "b": 8.79, "c": 6.129, "beta": 134.53}, "sites": [["Ra", "4g", 0, 0.2512, 0], ["La", "2c", 0, 0, 0.5], ["Mo", "2d", 0, 0.5, 0.5], ["O", "4h", 0, 0.2693, 0.5], ["O", "4i", 0.2537, 0, 0.4489], ["O", "4i", 0.2955, 0, 0.0392]], "relaxed_in": "r²SCAN+U (U = 2.7 eV on Mo)", "starting_structure": "a guess, made by putting other elements into another crystal's structure, with its cell estimated from like compounds, by learned potentials and a fit to DFT's volumes"}, "values": {"filled_shells": {"La 5d": {"electrons_per_atom": 1.4, "centre_eV": -3.9, "lower_mark_eV": -8.2, "upper_mark_eV": -2.2}, "La 4f": {"electrons_per_atom": 0.3, "centre_eV": -2.81, "lower_mark_eV": -4.9, "upper_mark_eV": -1.7}, "Mo 4d": {"electrons_per_atom": 3.5, "centre_eV": -4.68, "lower_mark_eV": -5.7, "upper_mark_eV": -1.1}, "O 2p": {"electrons_per_atom": 5.0, "centre_eV": -3.2, "lower_mark_eV": -5.2, "upper_mark_eV": -1.9}}, "shares_within_0.3_eV_of_the_valence_band_top_percent": {"Mo 4d": 46, "O 2p": 41, "Ra 6d": 4, "La 5d": 4, "La 4f": 1, "the rest": 4}, "shares_within_0.3_eV_of_the_conduction_band_bottom_percent": {"Mo 4d": 63, "La 5d": 14, "O 2p": 13, "Ra 6d": 6, "La 4f": 1, "the rest": 3}, "shares_of_the_highest_filled_state_percent": {"O 2p": 47, "Mo 4d": 43, "La 5d": 4, "Ra 6d": 1, "La 4f": 1, "the rest": 4}, "shares_of_the_lowest_empty_state_percent": {"Mo 4d": 63, "La 5d": 17, "O 2p": 11, "Ra 6d": 6, "the rest": 3}}, "ground_state": {"method": "r²SCAN+U", "program": "our DFT code", "energy_above_hull_meV_per_atom": 0, "magnetic_order": "antiferromagnetic"}, "notes_on_the_results": {"notes": ["The remaining notes are on the crystal's structure and ground state.", "The crystal's relaxation began in space group P-1 with 10 atoms in the primitive cell, and ended within 0.03 Å of the higher symmetry of space group C2/m.", "The electrons with a U may settle in several states, and this is the lowest that a search found in this cell."]}, "run_times": {"this_property": ["Our DFT code, r²SCAN+U single point with density of states, 2 runs (20 atoms, 100 k-points, 567-point k-mesh for the density of states, spin-polarised): 3.8 to 8.1 min each on 16 vCPUs (Intel Xeon).", "Of these, the runs added for the analysis of the shells (methods run: r²SCAN+U) used 2.2 vCPU-hours.", "Of these, the runs added for the analysis of the band edges (methods run: r²SCAN+U) used 61 vCPU-minutes.", "A calculation may also rest on runs that weren't added for it."]}}